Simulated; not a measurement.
{"material": "amorphous Nb₂O₅", "defect": "Ga in place of Nb", "method": "These results are calculated by density functional theory, in the hybrid HSE06 unless a key names another functional. The film is modelled by 6 periodic cells, with no surface, which were chosen from 8 for a low energy and a wide gap. First the learned potential PET-MAD-S 1.6 quenched them from the melt at about 60 K/ps, with springs to keep hot anions from pairing. r²SCAN then aged each by keeping whichever of over 100 local disturbances lowered it, and r²SCAN+rVV10 relaxed it to zero stress. Plain r²SCAN then relaxed its atoms once more. Each site is a random Nb atom of a cell. The film only relaxes about the defect, and isn't melted or annealed with it, so an impurity that was there during growth may be bonded otherwise. Our plane-wave PAW DFT code relaxed each charge at fixed volume and spin, first in r²SCAN (500 eV) from distorted starts and from the neighbouring charges' structures, and then in HSE06 (450 eV) from the best of those, at Γ. Spin–orbit coupling and zero-point motion are left out. Charged cells have Kumagai and Oba's correction, and vertical levels that of Gake et al., both in our own code, with the film's dielectric constants from perturbation theory in r²SCAN, at Γ in one to three of its cells.", "known_error": "In our tests, mostly on vacancies, H and main-group guests in oxides and nitrides, a site's thermodynamic level in HSE06 moved by 0.05 eV in VASP at the same structures (root mean square), by 0.2 in a cell four times as large, and by 0.2 with 60% more starts, which moved a mean of six sites by 0.1. Most hardly moved, and a few by 1 eV or more. Those starts moved HSE06's vertical levels by 0.4 eV, and formation energies in both HSE06 and r²SCAN by 0.2, apart from two sites in Si₃N₄. Where we compared them, HSE06's gaps of such cells lay from about 1.5 eV under measured ones (SiO₂ and AlN) to about 1 over (Nb₂O₅), so whether a level near an edge is in a real film's gap isn't settled.", "check_against_measurements": "In HSE06, eleven vertical levels in amorphous oxides were 0.9 eV from measured absorption, photoemission and detrapping energies (root mean square), which misses our bar of 0.6, though an absorption also has the attraction that these leave out. The error in a change was 1.2 eV, against 2.1 for predicting none. HSE06's thermodynamic levels in two silicate glasses failed against redox potentials in melts: under 80% of pairs were in order, and changes were worse than predicting none. A melt compensates each charge and these cells don't, and the errors follow the defect's charge, by about 1 eV for each unit.", "warnings": ["Some of these results are doubtful; see the notes after them."], "definitions": "A level is the Fermi level at which two relaxed charges are equal in energy, whatever barrier lies between them. A vertical level keeps the atoms of its first charge, and has no attraction between electron and hole. Each method's edges are its own highest filled and lowest empty levels of the same cell with nothing added. They can be tail states, and they and the film's own traps can lie on the miscoordinated atoms that a fast quench leaves. U is the level at which a charge gains an electron less that at which it loses one. It is given only at sites where every carrier is on or beside the defect, and the spin on the Ga changes in both steps with no bond between anions made or broken, so its mean needn't be the difference of the mean levels. A carrier counts as spread if under about half of it lies in a sphere of 15 atoms' volume. So small a cell can't hold a shallow, hydrogen-like state. A state with no unpaired electron is spin-restricted. Each method has its own state of each charge, which is the lowest that it found, except that one with a spread carrier has to be 0.7 eV lower to count, and one with a carrier trapped elsewhere 0.5 eV. Charges that weren't tried can be lower, as the film itself can trap further carriers. A bond is any contact within 0.45 Å of the covalent radii's sum that no third atom bridges at over 80°. Formation energies have the Fermi level at the method's own valence edge, and exchange atoms with α-Ga and bcc Nb. They leave out what the glass itself gained, where undoing the defect shows a gain. If the Ga held all the change, its formal valence would be the charge plus 5. An atom's spin or share is that in its Voronoi cell.", "charges_tried": ["0", "−1", "−2", "−3", "−4"], "site": "6 of 6", "place_angstrom": [2.68, 10.87, 4.25], "bonds_of_the_Nb_that_was_there_in_r2scan": "O at 1.79, O at 1.87, O at 1.96, O at 2.01, O at 2.22, O at 2.47 Å", "the_host_cells_atoms_by_number_of_bonds_in_r2scan": {"Nb": {"5": 9, "6": 20, "7": 1}, "O": {"2": 53, "3": 22}}, "structure_before_relaxing_made_from_the_r2scan_host": {"lattice_angstrom": [[11.808, 0.078, 0.172], [0.081, 12.061, 0.189], [0.17, 0.193, 11.564]], "positions_angstrom": {"Nb1": [1.4, 2.1, 8.36], "Nb2": [10.5, 6.53, 1.92], "Nb3": [9.65, 1.28, 10.69], "Nb4": [4.35, 5.59, 1.29], "Nb5": [10.53, -0.18, 7.41], "Nb6": [2.66, 8.62, 11.53], "Nb7": [7.25, 11.59, 5.54], "Nb8": [3.78, 3.42, 11.04], "Nb9": [8.13, 6.07, 8.19], "Nb10": [0.38, 10.86, 0.09], "Nb11": [7.42, 11.78, 2.17], "Nb12": [10.66, 3.67, 7.76], "Nb13": [3.9, 12.07, 6.89], "Nb14": [3.47, 6.8, 9.14], "Nb15": [1.7, 10.19, 8.16], "Nb16": [0.68, 6.82, 7.58], "Nb17": [5.21, 10.24, 10.02], "Nb18": [7.76, 9.81, 8.14], "Nb19": [9.31, 5.23, 4.68], "Nb20": [3.85, 11.84, 0.8], "Nb21": [6.18, 6.66, 3.49], "Nb22": [5.4, 8.5, 6.5], "Nb23": [10.26, 8.27, 10.38], "Nb24": [0.39, 8.08, 4.06], "Nb25": [10.78, 11.49, 3.69], "Nb26": [6.91, 3.83, 10.69], "Nb27": [8.99, 3.09, 1.9], "Nb28": [7.23, 8.33, 1.03], "Nb29": [9.76, 2.01, 5.07], "O30": [9.65, 0.31, 9.01], "O31": [8.76, 11.16, 7.08], "O32": [6.53, 8.37, 2.99], "O33": [4.56, 5.55, 3.13], "O34": [7.86, 4.0, 0.78], "O35": [9.3, 9.25, 8.92], "O36": [8.95, 4.15, 8.1], "O37": [3.13, 1.52, 7.48], "O38": [3.54, 11.09, 2.6], "O39": [8.52, 8.05, 11.17], "O40": [2.12, 8.45, 7.82], "O41": [8.92, 11.32, 3.78], "O42": [4.06, 8.52, 9.94], "O43": [11.63, 10.32, 7.73], "O44": [5.38, 2.93, 10.02], "O45": [1.07, 11.57, 3.88], "O46": [8.59, 12.14, 0.4], "O47": [10.52, 1.47, 3.41], "O48": [10.65, 0.1, 5.48], "O49": [1.2, 9.24, 1.0], "O50": [8.76, 3.35, 3.97], "O51": [7.39, 7.77, 7.79], "O52": [10.42, 3.85, 5.63], "O53": [1.55, 10.18, 10.07], "O54": [5.68, 9.51, 8.2], "O55": [1.85, -0.2, 0.31], "O56": [0.6, 7.28, 5.76], "O57": [7.88, 1.55, 2.22], "O58": [11.63, 7.89, 9.05], "O59": [11.06, 9.59, 4.28], "O60": [0.93, 3.16, 7.03], "O61": [9.0, 7.5, 2.02], "O62": [0.61, 0.41, 8.04], "O63": [2.15, 5.81, 8.1], "O64": [5.83, 7.07, 5.28], "O65": [11.31, 5.48, 7.65], "O66": [4.27, 9.58, 5.63], "O67": [11.33, 2.8, 9.3], "O68": [7.06, 9.7, 6.09], "O69": [6.43, 11.58, 3.91], "O70": [2.22, 11.02, 6.42], "O71": [6.16, 9.24, 11.4], "O72": [7.09, 10.8, 9.58], "O73": [10.04, 2.34, 0.6], "O74": [3.72, 12.33, 5.03], "O75": [10.76, 6.7, 0.09], "O76": [7.69, 5.64, 3.65], "O77": [3.58, 10.91, 8.48], "O78": [8.21, 2.59, 10.23], "O79": [10.92, 9.77, 11.18], "O80": [10.13, 4.73, 2.36], "O81": [9.44, 6.61, 9.2], "O82": [2.89, 4.44, 0.81], "O83": [3.63, 1.73, 0.57], "O84": [8.56, 5.84, 6.23], "O85": [6.29, 6.77, 12.87], "O86": [10.43, 6.61, 4.22], "O87": [5.85, 12.08, 6.72], "O88": [8.09, 1.23, 5.4], "O89": [7.86, 10.03, 1.57], "O90": [5.8, 11.97, 1.4], "O91": [12.19, 7.25, 2.57], "O92": [4.55, 7.18, 7.61], "O93": [3.89, 10.16, 11.7], "O94": [3.44, 7.24, 1.1], "O95": [5.35, 4.08, 0.52], "O96": [11.53, 12.59, 11.05], "O97": [1.99, 9.0, 4.07], "O98": [11.13, 11.21, 1.91], "O99": [4.16, 5.46, 10.14], "O100": [2.41, 2.93, 9.84], "O101": [6.97, 5.29, 9.54], "O102": [1.99, 7.28, 10.41], "O103": [4.86, 12.02, 10.57], "O104": [10.28, 1.85, 7.01], "Ga105": [2.68, 10.87, 4.25]}}, "gap_in_hse06_ev": 4.32, "gap_in_r2scan_ev": 3.23, "levels": [{"charges": "0/−1", "above_valence_edge_in_hse06_ev": 2.29, "below_conduction_edge_in_hse06_ev": 2.03, "above_valence_edge_in_r2scan_ev": 1.23, "notes_on_hse06": ["Here the spin changes on the atoms beside the Ga, and hardly on the Ga itself."]}, {"charges": "−1/−2", "above_valence_edge_in_hse06_ev": 0.95, "below_conduction_edge_in_hse06_ev": 3.36, "above_valence_edge_in_r2scan_ev": 0.29, "notes_on_hse06": ["Here the spin changes on the atoms beside the Ga, and hardly on the Ga itself."]}, {"charges": "−2/−3", "above_valence_edge_in_hse06_ev": 3.98, "below_conduction_edge_in_hse06_ev": 0.34, "above_valence_edge_in_r2scan_ev": 3.29, "notes_on_hse06": ["Here a carrier lies mainly on the film's atoms beyond the defect's first neighbours at charge −3, in a trap that the film has anyway or that the defect made."]}, {"charges": "−3/−4", "above_valence_edge_in_hse06_ev": 4.17, "below_conduction_edge_in_hse06_ev": 0.15, "above_valence_edge_in_r2scan_ev": 3.23, "notes_on_hse06": ["Here a carrier lies mainly on the film's atoms beyond the defect's first neighbours at charge −3 and −4, in a trap that the film has anyway or that the defect made."]}, {"charges": "0/−2", "above_valence_edge_in_hse06_ev": 1.62, "below_conduction_edge_in_hse06_ev": 2.69, "above_valence_edge_in_r2scan_ev": 0.76}], "vertical_levels": [{"from_charge": "−1", "to_charge": "−2", "above_valence_edge_in_hse06_ev": 2.92, "below_conduction_edge_in_hse06_ev": 1.4}], "states_in_hse06": [{"charge": "0", "unpaired_electrons": 0, "carriers": "on or beside the defect", "lowest_of_the_charges_tried_at_fermi_levels": "below 1.62 eV", "formation_energy_in_r2scan_ev": 6.46, "bonds_of_the_added_Ga": "O at 1.76, O at 1.79, O at 1.81, O at 1.90 Å", "new_bonds_between_anions": ["O70–O97 at 1.45 Å"], "other_minima": [{"uncorrected_energy_over_this_in_hse06_ev": 0.34, "unpaired_electrons": 0}], "unpaired_electrons_tried_in_either_method": [0, 2], "starts": {"HSE06": 2, "r²SCAN": 23}, "largest_force_ev_per_angstrom": 0.019, "relaxed_positions_of_atoms_that_moved_over_0.15_angstrom": {"Nb1": [1.75, 1.98, 8.1], "Nb7": [7.56, 11.4, 5.23], "Nb8": [3.75, 3.5, 10.88], "Nb10": [0.19, 10.82, 0.16], "Nb11": [7.33, 11.82, 1.8], "Nb12": [10.57, 3.67, 7.88], "Nb13": [4.2, 11.85, 6.65], "Nb15": [1.49, 9.89, 8.34], "Nb17": [5.36, 10.1, 10.2], "Nb18": [7.83, 9.94, 8.21], "Nb19": [9.03, 5.21, 4.83], "Nb20": [3.69, 11.91, 0.58], "Nb21": [5.98, 6.65, 3.55], "Nb22": [5.52, 8.54, 6.65], "Nb24": [0.77, 8.17, 3.98], "Nb25": [11.01, 11.57, 3.74], "Nb28": [7.31, 8.27, 1.21], "O32": [6.66, 8.3, 3.1], "O33": [4.38, 5.52, 3.14], "O36": [8.87, 4.32, 8.11], "O37": [3.31, 1.42, 7.25], "O38": [3.74, 11.51, 2.36], "O39": [8.62, 8.19, 11.22], "O40": [2.19, 8.32, 7.71], "O41": [9.12, 11.06, 4.28], "O43": [11.73, 10.44, 7.57], "O44": [5.38, 3.05, 9.92], "O45": [0.98, 11.88, 3.65], "O47": [10.33, 1.43, 3.36], "O48": [10.8, 0.31, 5.5], "O50": [8.81, 3.43, 3.84], "O51": [7.31, 7.91, 7.91], "O52": [10.17, 3.89, 5.74], "O54": [5.66, 9.76, 8.3], "O58": [11.72, 8.06, 8.9], "O59": [11.38, 9.63, 4.17], "O60": [0.82, 3.16, 7.15], "O61": [8.88, 7.19, 1.95], "O62": [0.55, 0.58, 8.06], "O64": [5.48, 7.25, 5.25], "O66": [4.42, 9.83, 6.08], "O67": [10.79, 2.89, 9.48], "O69": [6.62, 11.53, 3.67], "O70": [2.26, 9.51, 4.36], "O71": [6.21, 9.05, 11.57], "O72": [7.24, 10.7, 9.79], "O74": [3.48, 12.18, 5.06], "O75": [10.84, 6.86, 0.12], "O76": [7.34, 5.5, 3.89], "O77": [2.88, 10.95, 7.83], "O80": [10.28, 4.61, 1.95], "O83": [3.65, 1.77, 0.33], "O84": [8.39, 6.04, 6.34], "O85": [6.18, 6.76, 13.03], "O86": [10.16, 6.34, 4.09], "O87": [5.99, 12.08, 6.49], "O90": [5.83, 11.95, 0.89], "O91": [12.14, 7.15, 2.71], "O92": [4.7, 7.23, 7.76], "O93": [3.97, 10.09, 11.83], "O97": [2.69, 8.33, 3.64], "O98": [10.97, 11.19, 1.91], "O99": [4.05, 5.46, 10.02], "O100": [2.41, 2.89, 9.68], "O101": [6.98, 5.41, 9.64], "O103": [4.62, 11.79, 10.24], "O104": [10.15, 1.91, 7.06], "Ga105": [2.66, 11.26, 3.73]}}, {"charge": "−1", "unpaired_electrons": 1, "carriers": "on or beside the defect", "formation_energy_in_r2scan_ev": 7.69, "correction_included_in_hse06_ev": 0.1, "bonds_of_the_added_Ga": "O at 1.85, O at 1.87, O at 1.90, O at 1.91, O at 2.05 Å", "atoms_with_most_spin": [{"atom": "O74", "spin": 0.71, "from_the_added_atom_angstrom": 1.9, "bonds": "Ga at 1.91, Nb at 1.96 Å"}, {"atom": "O70", "spin": 0.29, "from_the_added_atom_angstrom": 2.0, "bonds": "Ga at 2.05, Nb at 2.08, Nb at 2.13 Å"}], "other_minima": [{"uncorrected_energy_over_this_in_hse06_ev": 0.09, "unpaired_electrons": 1}, {"uncorrected_energy_over_this_in_hse06_ev": 1.83, "unpaired_electrons": 1, "carriers": "some trapped elsewhere in the film"}], "unpaired_electrons_tried_in_either_method": [1], "starts": {"HSE06": 5, "r²SCAN": 18}, "largest_force_ev_per_angstrom": 0.015, "relaxed_positions_of_atoms_that_moved_over_0.15_angstrom": {"Nb1": [2.14, 2.05, 8.24], "Nb5": [10.3, -0.13, 7.37], "Nb7": [7.48, 11.4, 5.21], "Nb8": [3.86, 3.28, 11.27], "Nb12": [10.76, 3.6, 7.89], "Nb13": [4.2, 11.81, 6.78], "Nb15": [1.8, 10.36, 8.21], "Nb20": [3.81, 11.68, 0.99], "Nb22": [5.55, 8.42, 6.56], "Nb25": [10.96, 11.59, 3.66], "O37": [3.65, 1.5, 7.25], "O40": [2.02, 8.63, 7.77], "O43": [11.72, 10.71, 7.86], "O45": [0.91, 11.69, 3.76], "O60": [0.96, 3.03, 7.29], "O62": [1.35, 0.48, 8.48], "O63": [2.29, 5.92, 8.08], "O64": [5.65, 7.1, 5.17], "O65": [11.48, 5.41, 7.79], "O66": [4.47, 9.71, 5.99], "O67": [10.82, 2.87, 9.51], "O70": [2.3, 11.12, 6.29], "O74": [3.58, 12.27, 4.98], "O83": [3.62, 1.62, 0.74], "O87": [5.99, 11.98, 6.5], "O99": [4.32, 5.74, 10.37], "O100": [2.62, 2.94, 9.86], "Ga105": [2.49, 10.87, 4.27]}}, {"charge": "−2", "unpaired_electrons": 0, "lowest_of_the_charges_tried_at_fermi_levels": "above 1.62 eV and below 3.98 eV", "formation_energy_in_r2scan_ev": 7.98, "correction_included_in_hse06_ev": 0.23, "bonds_of_the_added_Ga": "O at 1.84, O at 1.86, O at 1.90, O at 1.93, O at 2.11 Å", "unpaired_electrons_tried_in_either_method": [0, 2], "starts": {"HSE06": 3, "r²SCAN": 13}, "largest_force_ev_per_angstrom": 0.013, "relaxed_positions_of_atoms_that_moved_over_0.15_angstrom": {"Nb1": [2.16, 2.01, 8.23], "Nb4": [4.3, 5.7, 1.12], "Nb5": [10.32, -0.15, 7.38], "Nb6": [2.57, 8.72, 11.44], "Nb7": [7.49, 11.38, 5.24], "Nb8": [3.86, 3.29, 11.27], "Nb12": [10.77, 3.59, 7.9], "Nb13": [4.22, 11.81, 6.63], "Nb15": [1.87, 10.34, 8.12], "Nb20": [3.82, 11.7, 0.97], "Nb22": [5.56, 8.38, 6.56], "Nb24": [0.44, 8.23, 4.12], "Nb25": [10.98, 11.61, 3.64], "O30": [9.55, 0.41, 8.98], "O33": [4.49, 5.62, 2.97], "O37": [3.63, 1.48, 7.18], "O43": [11.7, 10.69, 7.96], "O45": [0.93, 11.75, 3.8], "O54": [5.78, 9.42, 8.26], "O60": [0.97, 3.01, 7.3], "O62": [1.37, 0.45, 8.49], "O64": [5.65, 7.07, 5.15], "O65": [11.48, 5.41, 7.75], "O66": [4.47, 9.66, 6.01], "O67": [10.82, 2.87, 9.53], "O68": [7.18, 9.6, 6.02], "O74": [3.8, 12.16, 4.92], "O83": [3.64, 1.64, 0.76], "O87": [6.06, 11.93, 6.55], "O91": [12.15, 7.31, 2.71], "O97": [1.99, 9.14, 4.12], "O99": [4.3, 5.77, 10.37], "O100": [2.65, 2.91, 9.85], "Ga105": [2.52, 10.96, 4.28]}}, {"charge": "−3", "unpaired_electrons": 1, "carriers": "some trapped elsewhere in the film", "lowest_of_the_charges_tried_at_fermi_levels": "above 3.98 eV and below 4.17 eV", "formation_energy_in_r2scan_ev": 11.27, "correction_included_in_hse06_ev": 0.32, "bonds_of_the_added_Ga": "O at 1.83, O at 1.87, O at 1.91, O at 1.93, O at 2.11 Å", "atoms_with_most_spin": [{"atom": "Nb7", "spin": 0.7, "from_the_added_atom_angstrom": 5.1, "bonds": "O at 1.82, O at 2.02, O at 2.04, O at 2.12, O at 2.16, O at 2.23 Å"}], "other_minima": [{"uncorrected_energy_over_this_in_hse06_ev": 0.13, "unpaired_electrons": 1}, {"uncorrected_energy_over_this_in_hse06_ev": 0.17, "unpaired_electrons": 1}], "unpaired_electrons_tried_in_either_method": [1], "starts": {"HSE06": 5, "r²SCAN": 18}, "largest_force_ev_per_angstrom": 0.016, "relaxed_positions_of_atoms_that_moved_over_0.15_angstrom": {"Nb1": [2.16, 2.01, 8.26], "Nb4": [4.31, 5.69, 1.11], "Nb5": [10.28, -0.15, 7.37], "Nb6": [2.55, 8.69, 11.45], "Nb7": [7.47, 11.46, 5.3], "Nb8": [3.87, 3.24, 11.31], "Nb12": [10.78, 3.59, 7.9], "Nb13": [4.18, 11.81, 6.65], "Nb15": [1.84, 10.34, 8.12], "Nb20": [3.89, 11.67, 1.02], "Nb22": [5.54, 8.42, 6.54], "Nb24": [0.41, 8.23, 4.13], "Nb25": [10.93, 11.62, 3.61], "O30": [9.52, 0.45, 8.95], "O33": [4.48, 5.6, 2.97], "O37": [3.62, 1.49, 7.21], "O43": [11.66, 10.7, 7.96], "O45": [0.89, 11.76, 3.82], "O54": [5.74, 9.38, 8.29], "O60": [0.99, 3.03, 7.33], "O62": [1.37, 0.44, 8.5], "O64": [5.58, 7.07, 5.15], "O65": [11.48, 5.41, 7.76], "O66": [4.42, 9.67, 6.0], "O67": [10.84, 2.88, 9.53], "O68": [7.14, 9.52, 6.11], "O74": [3.77, 12.17, 4.93], "O83": [3.65, 1.61, 0.82], "O87": [6.01, 11.89, 6.63], "O91": [12.15, 7.3, 2.71], "O92": [4.67, 7.09, 7.7], "O97": [1.95, 9.15, 4.13], "O99": [4.33, 5.8, 10.4], "O100": [2.65, 2.89, 9.9], "O104": [10.44, 1.84, 7.0], "Ga105": [2.47, 10.98, 4.3]}}, {"charge": "−4", "unpaired_electrons": 0, "carriers": "some trapped elsewhere in the film", "lowest_of_the_charges_tried_at_fermi_levels": "above 4.17 eV", "formation_energy_in_r2scan_ev": 14.5, "correction_included_in_hse06_ev": 0.57, "bonds_of_the_added_Ga": "O at 1.82, O at 1.83, O at 1.83, O at 1.88 Å", "trapped_pairs": [{"what": "a pair of electrons", "mainly_on": [{"atom": "Nb21", "share": 0.28, "from_the_added_atom_angstrom": 5.5, "bonds": "O at 1.87, O at 1.89, O at 1.98, O at 2.04, O at 2.12 Å"}, {"atom": "Nb28", "share": 0.22, "from_the_added_atom_angstrom": 5.9, "bonds": "O at 1.96, O at 1.97, O at 2.00, O at 2.03, O at 2.07, O at 2.08 Å"}]}], "other_minima": [{"uncorrected_energy_over_this_in_hse06_ev": 0.17, "unpaired_electrons": 2}, {"uncorrected_energy_over_this_in_hse06_ev": 0.18, "unpaired_electrons": 2, "carriers": "some away from the defect"}, {"uncorrected_energy_over_this_in_hse06_ev": 0.68, "unpaired_electrons": 0}], "unpaired_electrons_tried_in_either_method": [0, 2], "starts": {"HSE06": 4, "r²SCAN": 23}, "largest_force_ev_per_angstrom": 0.037, "relaxed_positions_of_atoms_that_moved_over_0.15_angstrom": {"Nb1": [1.91, 1.9, 8.1], "Nb2": [10.5, 6.59, 2.07], "Nb3": [9.7, 1.42, 10.64], "Nb7": [7.63, 11.4, 5.29], "Nb11": [7.34, 11.87, 1.93], "Nb13": [4.22, 11.63, 6.64], "Nb15": [1.83, 10.2, 8.07], "Nb17": [5.3, 10.13, 10.11], "Nb19": [9.15, 5.2, 4.72], "Nb20": [3.74, 11.83, 0.68], "Nb21": [6.14, 6.7, 3.23], "Nb22": [5.66, 8.28, 6.59], "Nb24": [0.69, 8.23, 4.08], "Nb25": [11.09, 11.6, 3.69], "Nb28": [7.23, 8.28, 1.29], "O31": [8.93, 11.16, 7.13], "O32": [6.18, 8.57, 2.93], "O33": [4.38, 5.67, 3.12], "O37": [3.37, 1.32, 7.14], "O38": [3.6, 11.18, 2.36], "O41": [9.14, 11.16, 4.22], "O43": [11.64, 10.39, 7.9], "O45": [1.07, 11.72, 3.73], "O46": [8.55, 12.29, 0.32], "O48": [10.85, 0.22, 5.57], "O54": [5.84, 9.39, 8.36], "O55": [1.79, -0.21, 0.14], "O59": [11.3, 9.64, 4.3], "O60": [0.93, 3.08, 7.18], "O61": [8.97, 7.57, 2.15], "O62": [0.81, 0.44, 8.16], "O64": [5.88, 7.19, 5.14], "O66": [4.54, 9.62, 6.11], "O67": [10.86, 2.93, 9.51], "O68": [7.24, 9.67, 6.11], "O69": [6.62, 11.6, 3.8], "O70": [2.16, 10.85, 6.41], "O72": [7.2, 10.93, 9.52], "O74": [3.85, 11.99, 4.9], "O75": [10.81, 6.84, 0.26], "O84": [8.39, 5.79, 6.24], "O85": [6.11, 6.86, 12.69], "O86": [10.28, 6.51, 4.25], "O87": [6.02, 11.92, 6.6], "O90": [5.76, 12.18, 1.25], "O91": [12.22, 7.2, 2.76], "O92": [4.65, 7.02, 7.62], "O94": [3.27, 7.25, 1.04], "O97": [2.27, 9.12, 3.98], "O100": [2.51, 2.8, 9.7], "Ga105": [2.71, 10.94, 3.95]}}], "notes_on_the_results": {"warnings": ["A later check found that this learned potential's quench tends to leave Nb₂O₅ too open. We haven't tested how that affects the defects."]}}